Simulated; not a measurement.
{"material": "Y₂Au on c-BN(110)", "family": "contacts to nitride semiconductors", "design": {"semiconductor": "c-BN", "face": "(110)", "contact": "Y2Au"}, "name": "Y₂Au on c-BN(110)", "semiconductor": "c-BN", "semiconductor_face": "(110)", "contact": "Y2Au", "contact_structure": "relaxed from COD 2018284", "contact_space_group": "Pnma", "spin": "none, so any magnetic order is left out", "terminating_element": null, "segregated_element": null, "method": "Periodic cells of alternating semiconductor and contact, each with two interfaces and its own orientation of the contact, which takes the strain. The learned potential PET-MAD chose each cell's endings and arrangement. Our DFT code then relaxed all but the semiconductor's middle in r²SCAN (PAW, 480 eV). A barrier joins r²SCAN's Fermi level to the bulk's HSE06 band edges through the electrostatic potential in that middle, with spin–orbit coupling in the valence edge. It and the interface energy are means of the cell's two interfaces. The interface energy is against the bulk semiconductor and the strained contact, whose strain energy is the learned potential's, at the chemical potentials given, which are in the middle of any range that is left free, and against the pure element for any added atoms. That with no reservoir has each cell at the potentials that favour it least, of those that the two crystals allow. A relaxation has settled once its forces are under 0.12 eV/Å and the next step promises under 0.03 eV, or once they are under 0.35 eV/Å and two steps have gained under 0.03 eV.", "check_against_measurements": {"summary": "This method failed its comparison with measurements on such contacts. Against published electron barriers of 13 contacts on GaN and AlN, it was 1.16 eV off (root mean square), though studies of n-type and p-type layers differ by more than that among themselves. Within one study, the difference between two contacts was 1.00 eV off, which is worse than the 0.42 eV of predicting none. AlGaN₂, BN, most compounds and interface energies are unchecked. That comparison came before the search was made to favour stoichiometric faces, and a rerun of most of its cases was still worse than predicting none. The calculated gaps of GaN and AlN are 3.15 and 5.61 eV, against a measured 3.43 (Liu et al., MRS Proceedings) and 6.02 (Physical Review B 82, 075208, 2010). So these values are this method's, and aren't known to be a real contact's.", "properties": {}}, "notes": ["with one cell, the barrier is that of the arrangement found, and another search could give a different one", "every interface is clean and at 0 K; the search lets the outer 3 to 4 Å of each crystal mix, which for a reactive metal can take up most or all of the contact, as that may be only 11 Å thick", "the search is short and can miss the lowest arrangement, and the barriers have no image lowering or band bending", "the k-mesh is shifted to leave out the zone's centre, so states at a band's very edge aren't sampled; a negative barrier means that the Fermi level lies in the band, and its size is rough", "VASP supplied the band edges' small steps from the k-mesh to the true extrema, and the spin–orbit shift", "in choosing the cells, any more or less N than a stoichiometric face has was priced at whichever end of the semiconductor's range of chemical potentials favours it least"], "electron_barrier_eV": 2.76, "hole_barrier_eV": 3.03, "hse06_band_gap_eV": 5.78, "interface_energy_J_per_m2": 2.09, "interface_energy_with_no_reservoir_J_per_m2": 2.66, "values_are": "means over the cells", "cells_without_a_result": 0, "barrier_standard_error_eV": 0.27, "barrier_standard_error_is": "from the 0.27 eV by which such a contact's cells usually scatter", "chemical_potentials_against_the_elements_eV": {"B": -1.32, "N": -1.32, "Y": -0.55, "Au": -1.1}, "cells": [{"contact_face": "(001)", "contact_strains_percent": [2.7, 1.1], "area_angstrom2": 36.9, "formula": "Au8B54N56Y16", "electron_barrier_eV": 2.76, "hole_barrier_eV": 3.03, "interface_energy_J_per_m2": 2.09, "k_mesh": [6, 4, 1], "largest_force_eV_per_angstrom": 0.214, "relaxation_settled": true, "thickest_mixed_layer_angstrom": 0.0, "contact_atoms": 24, "contact_atoms_over_3.6_angstrom_from_the_semiconductors": 18, "structure_from_the_learned_potential": {"lattice_angstrom": [[5.11, 0.0, 0.0], [0.0, 7.227, 0.0], [1.268, -1.813, 35.73]], "species": ["Y", "Au", "Y", "Au", "Y", "Y", "N", "N", "N", "N", "B", "B", "B", "B", "B", "N", "N", "N", "B", "B", "N", "B", "N", "N", "N", "N", "B", "B", "B", "N", "N", "N", "N", "B", "B", "B", "B", "N", "N", "N", "N", "B", "B", "B", "B", "N", "N", "N", "N", "B", "B", "B", "B", "N", "N", "N", "N", "B", "B", "B", "B", "N", "N", "N", "N", "B", "B", "B", "B", "N", "N", "N", "N", "B", "B", "B", "B", "N", "B", "N", "B", "N", "B", "B", "N", "B", "B", "N", "N", "N", "N", "B", "B", "B", "B", "B", "N", "N", "B", "N", "N", "B", "B", "N", "N", "N", "N", "B", "B", "B", "B", "B", "N", "N", "N", "N", "Y", "Y", "Au", "Y", "Au", "Y", "Y", "Au", "Y", "Y", "Au", "Y", "Y", "Au", "Y", "Y", "Au", "Y"], "cartesian_positions_angstrom": [[1.275, 1.188, -11.625], [3.826, 2.941, -10.884], [3.828, 5.824, -10.795], [1.269, 6.64, -9.492], [1.272, 3.518, -9.026], [3.827, 1.188, -8.025], [0.078, 2.736, -7.135], [2.471, 2.737, -7.136], [2.57, 6.282, -7.038], [5.096, 6.285, -7.036], [1.275, 2.027, -6.805], [1.277, 5.622, -6.781], [3.834, 5.585, -6.773], [5.1, 3.58, -5.816], [2.554, 3.58, -5.82], [3.827, 4.478, -5.8], [1.272, 4.514, -5.779], [1.276, 0.904, -5.762], [2.57, 0.032, -5.686], [5.089, 0.036, -5.681], [3.828, 0.833, -5.688], [3.829, 1.799, -4.487], [5.107, 2.712, -4.491], [2.55, 2.714, -4.495], [0.006, 6.306, -4.457], [2.537, 6.306, -4.459], [1.275, 1.827, -4.443], [1.273, 5.41, -4.432], [3.828, 5.417, -4.429], [3.832, 4.517, -3.194], [3.832, 0.903, -3.194], [1.278, 4.517, -3.194], [1.278, 0.903, -3.194], [0.0, 0.0, -3.194], [0.0, 3.613, -3.194], [2.555, 0.0, -3.194], [2.555, 3.613, -3.194], [0.0, 6.323, -1.916], [0.0, 2.71, -1.916], [2.555, 6.323, -1.916], [2.555, 2.71, -1.916], [1.278, 1.807, -1.916], [1.278, 5.42, -1.916], [3.832, 1.807, -1.916], [3.832, 5.42, -1.916], [1.278, 0.903, -0.639], [1.278, 4.517, -0.639], [3.832, 0.903, -0.639], [3.832, 4.517, -0.639], [2.555, 3.613, -0.639], [2.555, 7.227, -0.639], [5.11, 3.613, -0.639], [5.11, 7.227, -0.639], [2.555, 2.71, 0.639], [2.555, 6.323, 0.639], [0.0, 2.71, 0.639], [0.0, 6.323, 0.639], [3.832, 5.42, 0.639], [3.832, 1.807, 0.639], [1.278, 5.42, 0.639], [1.278, 1.807, 0.639], [3.832, 4.517, 1.916], [3.832, 0.903, 1.916], [1.278, 4.517, 1.916], [1.278, 0.903, 1.916], [0.0, 0.0, 1.916], [0.0, 3.613, 1.916], [2.555, 0.0, 1.916], [2.555, 3.613, 1.916], [0.0, 6.323, 3.194], [0.0, 2.71, 3.194], [2.555, 6.323, 3.194], [2.555, 2.71, 3.194], [1.278, 1.807, 3.194], [1.278, 5.42, 3.194], [3.832, 1.807, 3.194], [3.832, 5.42, 3.194], [3.834, 0.905, 4.466], [2.558, 3.614, 4.455], [1.278, 0.905, 4.46], [0.003, -0.0, 4.459], [3.836, 4.51, 4.472], [0.007, 3.612, 4.458], [2.557, 0.001, 4.46], [1.282, 4.515, 4.474], [3.842, 1.811, 5.719], [1.276, 1.809, 5.718], [0.002, 2.714, 5.733], [2.559, 2.709, 5.738], [2.556, 6.307, 5.74], [0.004, 6.315, 5.752], [1.279, 5.412, 5.749], [3.837, 5.411, 5.747], [2.558, -0.016, 6.973], [-0.002, -0.008, 6.983], [2.555, 3.629, 6.99], [3.822, 0.885, 6.997], [1.288, 0.878, 6.997], [5.115, 3.6, 7.037], [3.836, 4.514, 7.052], [1.276, 4.515, 7.049], [1.262, 1.836, 8.222], [3.846, 1.839, 8.227], [5.11, 2.631, 8.225], [2.552, 2.712, 8.307], [2.556, 6.321, 8.321], [0.0, 6.288, 8.356], [3.838, 5.392, 8.38], [1.273, 5.392, 8.374], [-0.004, 0.173, 9.321], [2.554, 0.206, 9.319], [2.556, 3.837, 9.349], [1.263, 0.866, 9.584], [3.84, 0.871, 9.586], [3.75, 4.543, 9.692], [1.361, 4.544, 9.688], [-0.002, 2.994, 10.571], [2.552, 5.321, 11.58], [2.548, 1.197, 12.039], [-0.005, 0.394, 13.334], [-0.005, 4.734, 13.431], [2.551, 2.986, 14.169], [2.55, 6.527, 15.384], [-0.01, 1.234, 16.071], [-0.006, 4.133, 16.283], [2.545, 1.986, 17.685], [2.549, 4.892, 17.774], [-0.01, 6.805, 18.466], [-0.013, 3.192, 19.809], [2.542, 1.275, 20.502], [2.544, 5.597, 20.591], [-0.013, 0.518, 21.991], [-0.014, 4.847, 22.2], [2.544, 2.912, 22.891]]}, "structure_relaxed_in_r2scan": {"lattice_angstrom": [[5.11, 0.0, 0.0], [0.0, 7.227, 0.0], [1.275, -1.853, 35.776]], "species": ["Y", "Au", "Y", "Au", "Y", "Y", "N", "N", "N", "N", "B", "B", "B", "B", "B", "N", "N", "N", "B", "B", "N", "B", "N", "N", "N", "N", "B", "B", "B", "N", "N", "N", "N", "B", "B", "B", "B", "N", "N", "N", "N", "B", "B", "B", "B", "N", "N", "N", "N", "B", "B", "B", "B", "N", "N", "N", "N", "B", "B", "B", "B", "N", "N", "N", "N", "B", "B", "B", "B", "N", "N", "N", "N", "B", "B", "B", "B", "N", "B", "N", "B", "N", "B", "B", "N", "B", "B", "N", "N", "N", "N", "B", "B", "B", "B", "B", "N", "N", "B", "N", "N", "B", "B", "N", "N", "N", "N", "B", "B", "B", "B", "B", "N", "N", "N", "N", "Y", "Y", "Au", "Y", "Au", "Y", "Y", "Au", "Y", "Y", "Au", "Y", "Y", "Au", "Y", "Y", "Au", "Y"], "cartesian_positions_angstrom": [[1.274, 1.315, -11.679], [3.83, 2.999, -10.807], [3.829, 5.872, -10.826], [1.274, 6.832, -9.552], [1.274, 3.584, -9.049], [3.83, 1.259, -8.023], [0.083, 2.771, -7.122], [2.466, 2.771, -7.122], [2.566, 6.281, -7.027], [5.09, 6.28, -7.026], [1.274, 2.04, -6.822], [1.274, 5.637, -6.753], [3.828, 5.579, -6.775], [5.1, 3.597, -5.833], [2.556, 3.596, -5.833], [3.828, 4.49, -5.785], [1.274, 4.532, -5.757], [1.275, 0.908, -5.759], [2.573, 0.038, -5.706], [5.086, 0.039, -5.705], [3.829, 0.836, -5.695], [3.831, 1.799, -4.51], [5.105, 2.714, -4.49], [2.558, 2.715, -4.489], [0.007, 6.309, -4.447], [2.544, 6.309, -4.447], [1.276, 1.831, -4.46], [1.276, 5.419, -4.439], [3.83, 5.42, -4.446], [3.832, 4.517, -3.194], [3.832, 0.903, -3.194], [1.278, 4.517, -3.194], [1.278, 0.903, -3.194], [0.0, 0.0, -3.194], [0.0, 3.613, -3.194], [2.555, 0.0, -3.194], [2.555, 3.613, -3.194], [0.0, 6.323, -1.916], [0.0, 2.71, -1.916], [2.555, 6.323, -1.916], [2.555, 2.71, -1.916], [1.278, 1.807, -1.916], [1.278, 5.42, -1.916], [3.832, 1.807, -1.916], [3.832, 5.42, -1.916], [1.278, 0.903, -0.639], [1.278, 4.517, -0.639], [3.832, 0.903, -0.639], [3.832, 4.517, -0.639], [2.555, 3.613, -0.639], [2.555, 7.227, -0.639], [5.11, 3.613, -0.639], [5.11, 7.227, -0.639], [2.555, 2.71, 0.639], [2.555, 6.323, 0.639], [0.0, 2.71, 0.639], [0.0, 6.323, 0.639], [3.832, 5.42, 0.639], [3.832, 1.807, 0.639], [1.278, 5.42, 0.639], [1.278, 1.807, 0.639], [3.832, 4.517, 1.916], [3.832, 0.903, 1.916], [1.278, 4.517, 1.916], [1.278, 0.903, 1.916], [0.0, 0.0, 1.916], [0.0, 3.613, 1.916], [2.555, 0.0, 1.916], [2.555, 3.613, 1.916], [0.0, 6.323, 3.194], [0.0, 2.71, 3.194], [2.555, 6.323, 3.194], [2.555, 2.71, 3.194], [1.278, 1.807, 3.194], [1.278, 5.42, 3.194], [3.832, 1.807, 3.194], [3.832, 5.42, 3.194], [3.831, 0.898, 4.463], [2.557, 3.615, 4.472], [1.28, 0.902, 4.466], [0.001, -0.002, 4.468], [3.835, 4.516, 4.473], [-0.0, 3.61, 4.474], [2.554, -0.006, 4.467], [1.277, 4.514, 4.472], [3.837, 1.812, 5.732], [1.273, 1.811, 5.737], [0.001, 2.712, 5.739], [2.555, 2.71, 5.746], [2.557, 6.311, 5.747], [-0.0, 6.313, 5.752], [1.278, 5.409, 5.761], [3.834, 5.407, 5.765], [2.557, 0.003, 6.983], [-0.002, 0.002, 6.993], [2.554, 3.634, 7.012], [3.825, 0.897, 6.998], [1.286, 0.891, 7.001], [5.111, 3.608, 7.062], [3.834, 4.518, 7.056], [1.276, 4.521, 7.053], [1.258, 1.853, 8.255], [3.854, 1.852, 8.256], [5.11, 2.65, 8.247], [2.556, 2.723, 8.314], [2.554, 6.346, 8.31], [0.001, 6.306, 8.344], [3.839, 5.412, 8.392], [1.271, 5.41, 8.391], [-0.001, 0.17, 9.33], [2.555, 0.226, 9.303], [2.555, 3.855, 9.378], [1.262, 0.872, 9.576], [3.847, 0.871, 9.578], [3.748, 4.585, 9.679], [1.362, 4.585, 9.679], [-0.0, 3.069, 10.577], [2.554, 5.392, 11.608], [2.553, 1.405, 12.102], [-0.002, 0.451, 13.382], [-0.001, 4.802, 13.368], [2.552, 3.111, 14.232], [2.552, 6.625, 15.446], [-0.004, 1.295, 16.117], [-0.003, 4.222, 16.292], [2.551, 2.082, 17.708], [2.552, 4.967, 17.796], [-0.004, 6.865, 18.495], [-0.005, 3.246, 19.84], [2.55, 1.341, 20.527], [2.55, 5.682, 20.623], [-0.005, 0.596, 22.042], [-0.005, 4.893, 22.223], [2.55, 2.99, 22.881]]}}], "notes_on_the_results": {"notes": ["the search could add or remove atoms at the chemical potentials given, as if from a reservoir, and the interface energy includes what that gained; had the two crystals been their only source, with pure elements left over, the same cells would give 2.66 J/m², or less if those elements reacted in turn"]}, "run_times": ["structure search with the learned potential PET-MAD (134 atoms): 730 s on 16 vCPUs (AMD EPYC).", "r²SCAN relaxation in our DFT code (134 atoms): 304 s on 16 vCPUs (AMD EPYC).", "r²SCAN single point in our DFT code (134 atoms): 195 s on 16 vCPUs (AMD EPYC)."]}